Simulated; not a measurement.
{"material": "amorphous SiO₂/largely crystalline HfO₂ with an oxide layer of 75% Pr and 25% Gd", "family": "dipole layers between amorphous silica and largely crystalline hafnia", "design": {"dopant": "Pr", "codopant": "Gd", "share": 25}, "added_cations_1e14_per_cm2": {"Gd": 1.81, "Pr": 5.44}, "method": "Learned potentials made this structure. NEP89 quenched the two films, and PET-MAD relaxed them, and then, with every mass set to 25 u, melted the middle of the stack at 5000 K, held it at 3200 K for 4.5 ps, cooled it to 1400 K in 9 ps and then to 100 K, and relaxed it. r²SCAN in VASP at 420 eV (PAW, Γ point, dipole correction) then relaxed it for up to 12 steps, towards 0.12 eV/Å. Atoms tagged 0 stayed where the potentials put them, and those tagged 2 moved as one body. A threshold shift is the vacuum step of a blank, which is the same stack with a layer of HfO₂, less this stack's. The learned potential is poor for open 4f shells, so it melted Y in place of Gd, and only the DFT relaxation tells the two apart. There Gd is trivalent, with its 4f electrons held in the core, so their levels are left out of the gap. The learned potential is poor for open 4f shells, so it melted La in place of Pr, and only the DFT relaxation tells the two apart. There Pr is trivalent, with its 4f electrons held in the core, so their levels are left out of the gap. Our DFT code has no PAW file of Eu, Gd or Yb with 4f in the core, so VASP calculated these cells. The undoped ones are our DFT code's.", "check_against_measurements": "This method missed its check: for six elements, differences between mean shifts were 0.32 V off, where 0.25 was allowed and predicting no change gives 0.44. That supports a large change's direction, and not its size. The other quantities are unchecked. Measured with Gd alone, in other stacks: about −0.35 V from a cap of unknown dose, though +0.11 V without the gate's silicon overlayer (Caraveo-Frescas et al., Applied Physics Letters, 2012). No measured shift was compared for Pr.", "limits": "There is no silicon channel, gate metal or fixed charge, and the layer was put at the interface by hand. The potentials have no explicit long-range electrostatics. PET-MAD's energies favour large dipoles more than r²SCAN's do, so it probably exaggerates differences between layers. The slab's free faces can set its gap. The melt's height is fixed by an assumed volume for each oxide, which the added thickness mostly repeats.", "note": "This is one small glass. Its step scatters from glass to glass by 0.6 to 1.2 V, depending on the layer, so only the mean of many is a prediction. A state's shares are of its weight inside VASP's PAW spheres, and another division would give other shares.", "caution": "Some of these results are doubtful; see the notes after them.", "zero_of_the_shifts": "The blank only adds HfO₂ to HfO₂, which should shift nothing, yet its vacuum step lies 0.26 ± 0.05 V from that of the stack with no layer, for an unknown cause. So the zero of these shifts is unsure by about that much, and those from the blank were mostly more negative than the measured ones.", "threshold_shift_of_all_cells_V": {"mean": -0.551, "standard_error": 0.065, "cells": 128, "mean_from_the_stack_with_no_layer": -0.287}, "r2SCAN": {"vacuum_step_hafnia_less_silica_eV": -0.87, "slab_gap_eV": 4.403, "highest_filled_state_shares": {"Si": 0.0, "O": 0.91, "Hf": 0.01, "Pr": 0.02, "Gd": 0.06}, "lowest_empty_state_shares": {"Si": 0.0, "O": 0.15, "Hf": 0.85, "Pr": 0.0, "Gd": 0.0}, "threshold_shift_V": -1.105, "largest_force_left_eV_per_angstrom": 0.091, "dopants": {"Gd": {"effective_coordination_number": 5.47, "oxygen_bond_angstrom": 2.297, "share_of_its_oxygens_on_Si": 0.25, "share_of_its_oxygens_on_Hf": 0.58}, "Pr": {"effective_coordination_number": 5.48, "oxygen_bond_angstrom": 2.424, "share_of_its_oxygens_on_Si": 0.44, "share_of_its_oxygens_on_Hf": 0.52}}, "Si_O_Si_bridges": 43, "oxygens_on_one_Si": 10, "O_O_bonds": 0}, "structure_from_the_learned_potentials": {"cell_angstrom": [10.5, 10.5, 30.0], "elements": "Si Si O O O Si O Si Si O O Si O O Si O O O O O O Si O O Si Si Si Si O O O Si O O O O Si O Si O O O O O Si O O O Si O O Si O Si O O Si O O O Si O Si O O O O O Si O Si O O O O Hf O Hf O Hf O O Hf O Hf Hf O O Hf O O O Hf O Hf O Hf O O O Hf O Hf O Hf Hf O Hf O O O O O O O O O O O O Hf O O O O Hf Hf O O Hf O O O Hf Hf Hf O Hf O O Hf O O O O O Pr O Pr O Pr O Pr Pr O Pr O Gd Gd O O O O O", "tags": "01101100010001111011011010111101100111011111110010010011101000001100010021211111222212222112121221111122111221211121212122121212122221222111221111111111111111111111", "positions_angstrom": [[5.265, 9.789, 6.483], [7.619, 5.744, 9.599], [0.527, 7.964, 12.701], [4.364, 3.748, 6.888], [3.563, 8.078, 14.695], [1.24, 9.353, 12.845], [2.082, 4.79, 7.539], [4.171, 7.804, 8.496], [0.012, 1.104, 7.21], [7.028, 6.989, 10.517], [4.382, 6.175, 8.216], [0.307, 8.926, 6.218], [2.952, 1.602, 7.693], [10.184, 2.425, 10.9], [7.913, 8.284, 11.157], [6.668, 2.055, 10.861], [4.253, 4.852, 15.478], [5.263, 8.869, 7.861], [8.322, 2.656, 9.1], [7.276, 9.847, 11.238], [6.665, 4.502, 9.009], [4.106, 9.111, 11.393], [1.875, 2.977, 9.357], [0.81, 10.486, 6.322], [0.936, 1.517, 11.519], [8.231, 9.89, 6.455], [2.142, 8.348, 15.426], [4.762, 7.455, 13.809], [8.772, 8.193, 15.867], [2.164, 0.91, 10.571], [0.596, 0.721, 8.708], [3.937, 4.684, 13.878], [0.666, 2.878, 15.077], [3.448, 6.298, 5.847], [4.139, 8.991, 5.557], [6.048, 7.329, 14.763], [5.443, 2.287, 13.952], [4.313, 6.058, 13.12], [2.056, 1.378, 9.026], [4.81, 0.021, 10.962], [9.154, 8.332, 10.073], [0.455, 4.753, 18.76], [8.234, 7.966, 12.693], [2.283, 4.585, 13.947], [9.405, 3.541, 9.979], [1.61, 2.524, 12.578], [1.498, 8.148, 5.427], [10.365, 4.466, 9.015], [6.726, 2.902, 9.449], [6.758, 9.815, 5.797], [2.825, 8.132, 7.638], [6.242, 0.606, 11.472], [8.307, 6.558, 8.308], [2.994, 7.885, 6.03], [4.001, 8.154, 10.072], [6.133, 1.006, 13.07], [1.028, 3.569, 13.65], [8.932, 0.849, 6.847], [0.093, 2.27, 19.595], [9.318, 9.075, 5.529], [3.603, 5.219, 7.108], [0.397, 2.699, 7.1], [4.455, 2.186, 7.495], [5.073, 0.924, 6.658], [6.652, 3.074, 14.668], [8.562, 4.808, 10.624], [5.297, 2.321, 8.894], [10.45, 8.149, 7.637], [1.056, 3.74, 8.208], [5.082, 8.471, 12.557], [9.045, 8.014, 8.466], [8.076, 9.159, 7.888], [2.133, 5.66, 24.513], [6.926, 7.165, 18.352], [9.129, 5.66, 24.509], [7.652, 1.046, 17.205], [5.616, 7.027, 20.664], [3.82, 5.893, 20.375], [7.048, 9.861, 18.796], [7.317, 0.435, 20.484], [9.122, 2.851, 24.569], [2.128, 0.41, 24.519], [0.38, 1.702, 24.147], [0.384, 0.448, 22.563], [9.159, 3.526, 18.946], [9.135, 9.539, 23.049], [9.134, 0.411, 24.521], [0.379, 3.174, 22.76], [3.881, 6.95, 24.145], [4.639, 3.458, 13.094], [2.141, 4.552, 20.888], [5.63, 8.1, 24.572], [7.338, 5.901, 20.362], [5.626, 0.41, 24.505], [2.215, 8.584, 18.952], [7.388, 0.443, 22.563], [2.132, 4.288, 23.042], [2.175, 1.717, 20.857], [3.829, 4.501, 18.842], [2.176, 9.659, 20.879], [5.576, 3.159, 19.265], [5.626, 9.688, 20.937], [9.126, 4.285, 23.043], [7.367, 5.696, 22.563], [0.312, 6.138, 20.286], [3.88, 0.594, 20.499], [4.297, 1.628, 14.849], [5.624, 4.29, 23.046], [2.133, 2.852, 24.57], [8.971, 7.061, 20.185], [2.131, 8.102, 24.571], [7.826, 1.996, 19.344], [0.468, 7.602, 18.674], [5.645, 1.709, 20.675], [7.385, 8.42, 22.76], [9.017, 2.796, 17.087], [5.626, 5.658, 24.524], [9.179, 10.106, 20.847], [3.869, 0.441, 22.558], [3.828, 2.008, 19.018], [5.631, 9.532, 23.042], [5.623, 2.85, 24.57], [3.902, 7.277, 18.709], [3.882, 8.417, 22.752], [6.263, 10.368, 16.303], [3.876, 1.701, 24.139], [2.069, 3.124, 19.408], [3.878, 3.164, 22.744], [5.606, 4.516, 20.874], [7.38, 6.95, 24.147], [0.384, 8.42, 22.75], [0.385, 5.698, 22.558], [7.373, 3.17, 22.75], [0.519, 0.486, 20.428], [0.384, 6.954, 24.141], [2.132, 9.538, 23.044], [3.885, 5.694, 22.561], [5.563, 8.42, 19.217], [0.42, 0.193, 12.322], [5.986, 2.34, 17.473], [7.376, 1.704, 24.141], [9.136, 8.1, 24.573], [9.079, 4.563, 20.816], [1.925, 2.713, 17.398], [1.419, 9.571, 14.518], [7.262, 4.559, 18.787], [2.093, 4.802, 16.531], [1.284, 10.434, 18.679], [6.485, 5.578, 16.397], [8.434, 5.221, 15.541], [0.464, 0.852, 16.53], [1.315, 6.963, 15.576], [4.178, 0.796, 16.862], [7.411, 9.469, 14.5], [8.636, 0.931, 15.352], [9.738, 6.729, 14.122], [10.168, 4.371, 13.325], [8.902, 8.359, 18.081], [8.801, 3.196, 14.862], [4.059, 9.833, 18.891], [2.403, 9.101, 16.829], [2.125, 7.054, 20.498], [2.7, 9.334, 12.126], [9.301, 10.494, 17.78]]}, "structure_after_r2SCAN": {"cell_angstrom": [10.5, 10.5, 30.0], "elements": "Si Si O O O Si O Si Si O O Si O O Si O O O O O O Si O O Si Si Si Si O O O Si O O O O Si O Si O O O O O Si O O O Si O O Si O Si O O Si O O O Si O Si O O O O O Si O Si O O O O Hf O Hf O Hf O O Hf O Hf Hf O O Hf O O O Hf O Hf O Hf O O O Hf O Hf O Hf Hf O Hf O O O O O O O O O O O O Hf O O O O Hf Hf O O Hf O O O Hf Hf Hf O Hf O O Hf O O O O O Pr O Pr O Pr O Pr Pr O Pr O Gd Gd O O O O O", "tags": "01101100010001111011011010111101100111011111110010010011101000001100010021211111222212222112121221111122111221211121212122121212122221222111221111111111111111111111", "positions_angstrom": [[5.265, 9.789, 6.483], [7.626, 5.731, 9.591], [0.614, 7.938, 12.647], [4.364, 3.748, 6.888], [3.61, 7.829, 14.492], [1.334, 9.311, 12.847], [2.082, 4.79, 7.539], [4.171, 7.804, 8.496], [0.012, 1.104, 7.21], [7.033, 6.983, 10.49], [4.382, 6.175, 8.216], [0.307, 8.926, 6.218], [2.952, 1.602, 7.693], [10.203, 2.388, 10.9], [7.965, 8.226, 11.145], [6.709, 2.007, 10.837], [4.44, 4.746, 15.388], [5.263, 8.869, 7.861], [8.334, 2.66, 9.088], [7.362, 9.795, 11.251], [6.665, 4.502, 9.009], [4.179, 9.083, 11.394], [1.877, 2.973, 9.359], [0.81, 10.486, 6.322], [0.974, 1.474, 11.509], [8.231, 9.89, 6.455], [2.283, 8.159, 15.343], [4.924, 7.334, 13.715], [8.954, 8.07, 15.697], [2.186, 0.863, 10.544], [0.596, 0.721, 8.708], [4.144, 4.587, 13.782], [0.901, 2.913, 15.031], [3.448, 6.298, 5.847], [4.139, 8.991, 5.557], [6.166, 7.269, 14.731], [5.56, 2.175, 13.952], [4.622, 5.911, 12.996], [2.056, 1.378, 9.026], [4.892, -0.017, 10.952], [9.199, 8.305, 10.063], [0.75, 4.503, 18.606], [8.321, 7.836, 12.649], [2.488, 4.562, 13.822], [9.42, 3.526, 9.989], [1.718, 2.489, 12.504], [1.498, 8.148, 5.427], [10.365, 4.466, 9.015], [6.734, 2.894, 9.447], [6.758, 9.815, 5.797], [2.825, 8.132, 7.638], [6.323, 0.555, 11.462], [8.307, 6.558, 8.308], [2.994, 7.885, 6.03], [4.013, 8.144, 10.067], [6.268, 0.911, 13.066], [1.208, 3.571, 13.569], [8.932, 0.849, 6.847], [0.37, 2.02, 19.42], [9.318, 9.075, 5.529], [3.603, 5.219, 7.108], [0.397, 2.699, 7.1], [4.455, 2.186, 7.495], [5.073, 0.924, 6.658], [6.768, 2.971, 14.665], [8.564, 4.791, 10.625], [5.297, 2.321, 8.894], [10.45, 8.149, 7.637], [1.056, 3.74, 8.208], [5.196, 8.409, 12.502], [9.045, 8.014, 8.466], [8.076, 9.159, 7.888], [2.419, 5.41, 24.348], [7.179, 6.942, 18.198], [9.415, 5.41, 24.345], [7.88, 0.801, 17.088], [5.908, 6.782, 20.516], [4.101, 5.658, 20.229], [7.313, 9.63, 18.664], [7.599, 0.19, 20.337], [9.408, 2.601, 24.404], [2.414, 0.16, 24.354], [0.666, 1.452, 23.982], [0.67, 0.198, 22.399], [9.422, 3.281, 18.819], [9.422, 9.289, 22.885], [9.42, 0.161, 24.356], [0.665, 2.924, 22.596], [4.167, 6.7, 23.98], [4.794, 3.316, 13.024], [2.429, 4.307, 20.738], [5.916, 7.85, 24.408], [7.615, 5.656, 20.221], [5.912, 0.16, 24.341], [2.494, 8.345, 18.824], [7.675, 0.193, 22.398], [2.418, 4.038, 22.877], [2.435, 1.467, 20.705], [4.118, 4.277, 18.703], [2.444, 9.423, 20.726], [5.854, 2.921, 19.154], [5.911, 9.439, 20.796], [9.412, 4.035, 22.879], [7.653, 5.446, 22.398], [0.603, 5.893, 20.13], [4.156, 0.361, 20.365], [4.392, 1.516, 14.811], [5.91, 4.04, 22.881], [2.419, 2.602, 24.405], [9.248, 6.789, 20.036], [2.417, 7.852, 24.406], [8.122, 1.769, 19.243], [0.764, 7.343, 18.551], [5.931, 1.449, 20.527], [7.671, 8.171, 22.596], [9.312, 2.544, 16.964], [5.912, 5.408, 24.359], [9.459, 9.864, 20.697], [4.155, 0.191, 22.393], [4.103, 1.795, 18.928], [5.918, 9.282, 22.877], [5.91, 2.6, 24.405], [4.184, 7.051, 18.598], [4.168, 8.167, 22.588], [6.441, 10.154, 16.228], [4.162, 1.451, 23.974], [2.34, 2.88, 19.272], [4.164, 2.914, 22.58], [5.896, 4.27, 20.739], [7.666, 6.7, 23.982], [0.67, 8.171, 22.586], [0.671, 5.448, 22.393], [7.66, 2.92, 22.586], [0.793, 0.25, 20.27], [0.67, 6.704, 23.976], [2.419, 9.288, 22.879], [4.171, 5.444, 22.396], [5.835, 8.19, 19.086], [0.496, 0.169, 12.37], [6.25, 2.071, 17.396], [7.662, 1.454, 23.976], [9.422, 7.85, 24.408], [9.364, 4.31, 20.66], [2.227, 2.426, 17.275], [1.546, 9.458, 14.531], [7.522, 4.321, 18.643], [2.265, 4.57, 16.398], [1.538, 10.181, 18.524], [6.632, 5.478, 16.316], [8.616, 5.077, 15.502], [0.663, 0.773, 16.444], [1.398, 6.808, 15.498], [4.406, 0.612, 16.824], [7.553, 9.36, 14.386], [8.801, 0.749, 15.233], [9.865, 6.629, 14.056], [10.338, 4.341, 13.238], [9.19, 8.135, 17.908], [8.954, 3.075, 14.762], [4.332, 9.6, 18.777], [2.717, 8.84, 16.736], [2.41, 6.806, 20.359], [2.794, 9.346, 12.139], [9.542, 10.292, 17.659]]}, "notes_on_the_results": {"known_limit": "Where our DFT code holds a lanthanide's 4f shell in the core, it uses pslibrary's PAW files with an added f projector. That projector was set by agreement with VASP, so a repeat in VASP isn't wholly independent. "}, "run_times": ["melt and quench of 2 cells with the learned potential PET-MAD, 64 runs (164 atoms): 1,934 to 5,823 s each on 4 vCPUs (AMD EPYC, Intel Xeon).", "r²SCAN relaxation in VASP, 128 runs (164 atoms): 898 to 4,539 s each on 16 vCPUs (AMD EPYC, Intel Xeon).", "HSE06 single point in VASP, 4 runs (164 atoms): 1,324 to 2,390 s each on 16 vCPUs (AMD EPYC, Intel Xeon)."]}